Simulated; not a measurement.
{"formula": "Fe5O8", "space_group": "C2/m", "property": "surface energy and band edges", "of": {"face": "(1 0 0)", "termination": "Fe, with 2 O at 0.76 Å beneath it as cut"}, "method": {"name": "r²SCAN on a slab", "program": "dft", "known_error": "Magnets with a gap are untested, and on ten faces of other crystals ionisation energies were on average 0.8 eV too low in r²SCAN and 0.4 eV off in HSE06, and up to 1.7 and 1.1 too low."}, "notes": ["The slab was started in the crystal's magnetic order, and no other was tried at the face.", "The moments are sizes, for each element's outermost atoms, however deep those lie. Each is within a sphere whose radius is about 0.4 of its atom's shortest bond, so a change in that bond at the face changes the value by that alone.", "The cut breaks 13.8 Fe–O (2.06 Å) bonds per nm², for the two new faces together.", "The slab's atoms weren't shaken in DFT, so any distortion that orders the orbitals at the face may have been missed. In our tests with a U on six faces whose ions have a choice of orbitals, shaking lowered two surface energies, by 12 and 23%.", "The slab is bare and stoichiometric. A learned potential (PET-OMat) chose its cut and starting positions, from which r²SCAN relaxed it, with its middle held. A reconstruction may have been missed.", "The remaining notes are on the crystal's structure and ground state.", "r²SCAN can choose the wrong magnetic order, or give one to a crystal that really has none."], "caution": "Some of these results are doubtful; see the notes after them.", "values": {"surface_energy_J_per_m2": 0.97, "ionisation_energy_eV": 4.91, "electron_affinity_eV": 4.25, "tensile_surface_stress_averaged_over_directions_N_per_m": -1.8, "outer_atoms_move_out_from_slab_middle_A": {"Fe": -0.45}, "moment_within_spheres_of_topmost_atoms_μB": {"Fe": 3.35}, "their_moment_within_spheres_in_the_crystal_μB": {"Fe": 3.6}}, "structure": {"cell": {"a": 9.653, "b": 5.767, "c": 5.013, "beta": 97.57}, "sites": [["Fe", "2a", 0, 0, 0], ["Fe", "4h", 0, 0.2594, 0.5], ["Fe", "4i", 0.2922, 0, 0.9286], ["O", "4i", 0.0956, 0, 0.326], ["O", "4i", 0.3923, 0, 0.6452], ["O", "8j", 0.1289, 0.2316, 0.8521]], "relaxed_in": "r²SCAN", "starting_structure": "a guess, made by putting other elements into another crystal's structure, and relaxing or resizing it with learned potentials", "slab": {"atoms": 65, "thickness_A": 23.9, "surface_cell": {"a": 5.01, "b": 5.77, "gamma": 90.0}}}, "ground_state": {"method": "r²SCAN", "program": "dft", "energy_above_hull_meV_per_atom": 57, "magnetic_order": "ferrimagnetic"}, "notes_on_the_results": {"notes": ["A calculation of the band edges in HSE06 failed, since the slab's spins changed in one of its runs.", "In r²SCAN+U (U = 2.5 eV on Fe) the crystal has a gap of 0.41 eV. Here it's relaxed and cut without the U, which our slabs keep only for closed shells, or for magnets with a clear gap. The slab's d or f electrons may still have settled in other orbitals than the crystal's, which isn't checked directly.", "The remaining notes are on the crystal's structure and ground state.", "The crystal's relaxation moved far from the starting structure.", "Another structure of this formula, one from the Materials Project in space group P4_332, lies 22 meV per atom below the crystal.", "Without a U, the gap in r²SCAN of a compound with moments on an open d shell can be several times too narrow."]}, "run_times": {"this_property": ["The learned potential PET-OMat, first guess at the structure, which DFT may not use (13 atoms): 11 s on 4 vCPUs (AMD EPYC).", "The learned potential PET-OMat, screening and relaxations of candidate slabs, 4 runs: from 93 s (at most 96 atoms, 1 face) to 4.8 min (at most 96 atoms, 13 faces) on 16 vCPUs (AMD EPYC), summing to 11 min.", "r²SCAN relaxation in a fixed cell, 7 runs (spin-polarised, cell with vacuum): from 60 s (39 atoms, 16 k-points, 7 steps) to 4.3 min (65 atoms, 49 k-points, 7 steps) on 16 vCPUs (AMD EPYC), summing to 13 min.", "r²SCAN single point, 15 runs (spin-polarised): from 9 s (13 atoms, 175 k-points) to 5.5 min (65 atoms, 100 k-points, cell with vacuum) on 16 vCPUs (AMD EPYC), summing to 21 min.", "r²SCAN single point with band energies, 2 runs (spin-polarised, cell with vacuum): 1.8 min (65 atoms, 30 k-points, bands at 28 k-points) and 2.9 min (78 atoms, 20 k-points, bands at 29 k-points) on 16 vCPUs (AMD EPYC).", "r²SCAN single point with band energies, 2 runs (13 atoms, bands at 1 k-point, spin-polarised): 12 s (50 k-points) and 18 s (135 k-points) on 4 vCPUs (AMD EPYC).", "HSE06 single point with band energies, 2 runs (13 atoms, 50 k-points, bands at 6 k-points, spin-polarised): 34 to 39 s each on 16 vCPUs (AMD EPYC).", "PBEsol+U single point, 2 runs (13 atoms, 3×3×3 k-mesh, spin-polarised): 7 s each on 4 vCPUs (AMD EPYC).", "PBEsol+U search for the lowest filling of the orbitals (13 atoms, 3×3×3 k-mesh, spin-polarised, light settings): 7 s on 4 vCPUs (AMD EPYC).", "HSE06 single point, 3 runs (spin-polarised, cell with vacuum): from 2.9 min (39 atoms, 12 k-points) to 13 min (39 atoms, 16 k-points) on 16 vCPUs (AMD EPYC), summing to 21 min.", "Together these used 19 vCPU-hours.", "These runs were for 3 cuts of its faces together."]}}